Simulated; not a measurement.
{"film": "amorphous As₂Se₃", "guest": "Zn", "method": "Plane-wave PAW DFT in our DFT code, at Γ, in fixed periodic cells with one added atom of the guest. Many starts were proposed by a learned potential, and r²SCAN found every structure here, with a cutoff of 330 eV, coarse grids and a held total spin. Energies are single points at those structures, with a free spin and the program's search for lower electronic states, in r²SCAN, r²SCAN+rVV10 and PBEsol at 570 eV, and in HSE06 and DD-PBE0 at 510 eV. (The cutoffs are smooth, and the program's warnings quote their upper ends, 10% higher.) Another method may prefer another site, spin or path than r²SCAN's. DD-PBE0 is PBE0 with 1/ε∞ of exact exchange, here 0.13. A full shell with a wide gap was tested for a magnetic state only in r²SCAN. There is no spin–orbit coupling, and no thermal or zero-point term. A cell's highest filled and lowest empty Kohn–Sham levels are given where they lie at the guest, shifted for its images, which can put them outside the gap.", "cells": "The film is modelled by 6 periodic cells, with no surface, which were chosen from 10 for a low energy and a wide gap. First a learned NEP potential quenched them from the melt at a median rate of about 0.5 K/ps under 0.3 GPa, and the learned PET-MAD-S 1.6 annealed those. r²SCAN, in an earlier build of our DFT code, then aged each by keeping whichever of over 100 local disturbances lowered it, and r²SCAN+rVV10 relaxed it to zero stress. This record uses 2 of them.", "check_against_measurements": "We found no measured energy of solution or charge level to check these against. The charges missed their comparison: cells with Cu, Ag or Au are stablest at −1 at mid-gap, while tracers of all three drift as about +1 in the real glass. In HSE06, +1 lies under 0.1 eV higher (4% of the gap or less). The guest's Bader charge is nearly the same at both, so the glass holds the two further electrons. Ten ions' bonds in silica, two silicate glasses and As₂Se₃ were a mean of 3.7% from those in X-ray absorption, and mostly too long, which missed our mark of 3%. The measured ions have compensating charges nearby, which these lack, and six are in a glass of another composition.", "known_errors": "Cells scatter by a median 0.14 eV, and in 10 trials another seed's first search moved the stablest energy by a mean of 0.15 eV (each about 6% of a typical one), and at worst by 0.65 eV. In cells four times as large, 9 energies at charge +1 moved by a mean of 0.02 eV (about 1%), 16 at +2 by 0.10 eV (2%), and 10 at higher charges by 0.25 eV (5%), and at worst by 0.53 eV. About a tenth of charged sites have a potential that is centred away from the guest, and can be further off. VASP's r²SCAN, at the same structures, differed from 21 energies of solution by a mean of 0.04 eV (1.5%). A search twice as hard found a site over 0.1 eV lower for 16 of 81 charges, and ended that much higher for 3. Real films have rarer and deeper sites, and other defects, than a few small cells do, and their density may differ.", "film_alone": {"atoms_in_a_cell": {"As": 42, "Se": 63}, "density_g_per_cm3": 4.47, "r²SCAN_permittivity_at_Γ_as_a_median_of_three_cells": {"static": 10.57, "optical": 7.47}, "gap_at_Γ_eV": {"r²SCAN": 1.52, "r²SCAN+rVV10": 1.5, "PBEsol": 1.23, "HSE06": 2.0, "DD-PBE0": 2.0}, "flaws_summed_over_these_cells": {"As with 4 bonds": 1, "Se with 3 bonds": 2, "Se with 1 bonds": 1}}, "definitions": "An energy of solution is that of moving one atom from its own crystal (hcp Zn, relaxed in each semilocal method on a dense mesh), or from the vacuum, to the lowest site found in a cell. Any electrons go to or from the middle of that method's gap. A real contact sets another Fermi level, and each eV higher adds the charge × 1 eV, so a negative energy needn't mean that the metal dissolves. A charge is the whole cell's, and needn't be the guest's oxidation state. Its images are corrected by Kumagai and Oba's scheme. Charges from 0 to +2 were tried. A learned potential relaxed over 100 starts in a cell, in its voids and its bonds, and at each charge r²SCAN relaxed the lowest few and some others. The guest replaces no atom, so a slow reaction with the film could end lower. A charge has values only if r²SCAN leaves no loose electron, hole or spin in the film in at least half of the cells, though the film's own bonds may take up or give a pair of electrons. A level under 0 or over the gap lies in a band. Two of the film's atoms count as bonded up to 0.33 Å over their covalent radii's sum, unless both are Si, Ge, B or P and they share two or more N, O or C neighbours. A bond is listed as broken or made only if their distance also changes by over 0.5 Å, and a metal's contacts with metals, Si or Ge aren't listed.", "stablest_charge_at_mid-gap": {"r²SCAN": "0", "r²SCAN+rVV10": "0", "PBEsol": "0", "HSE06": "0", "DD-PBE0": "0"}, "its_mean_energy_of_solution_eV": {"from_its_crystal": {"r²SCAN": -1.19, "r²SCAN+rVV10": -1.25, "PBEsol": -1.07}, "from_the_free_atom": {"r²SCAN": -2.67, "r²SCAN+rVV10": -2.93, "PBEsol": -2.65, "HSE06": -2.34, "DD-PBE0": -2.21}}, "mean_charge_levels_over_the_valence_edge_eV": {"r²SCAN": {"+2/0": 0.27}, "r²SCAN+rVV10": {"+2/0": 0.26}, "PBEsol": {"+2/0": 0.25}, "HSE06": {"+2/0": 0.56}, "DD-PBE0": {"+2/0": 0.57}}, "methods_agree_on": {"the_stablest_charge": true, "the_sign_from_its_crystal": true, "the_sign_from_the_free_atom": true}, "by_charge": {"0": {"mean_from_its_crystal_eV": {"r²SCAN": -1.19, "r²SCAN+rVV10": -1.25, "PBEsol": -1.07}, "mean_from_the_free_atom_eV": {"r²SCAN": -2.67, "r²SCAN+rVV10": -2.93, "PBEsol": -2.65, "HSE06": -2.34, "DD-PBE0": -2.21}, "r²SCAN_lowest_sites": {"cell 1": {"from_its_crystal_eV": -1.11, "film's_bonds_changed": {"broken": {"As–Se": 2, "Se–Se": 1}, "made": {"As–Se": 2}}, "neighbours_Å": "Se 2.40, Se 2.42, Se 2.49, Se 2.56", "guest's_Bader_charge_e": 0.78, "cell's_moment_μB": 0, "atoms_within_3.6_Å_of_the_guest_xyz": "Se -0.74 -0.12 2.29; Se 2.28 0.29 -0.75; Se -0.34 -2.01 -1.44; Se -1.12 2.26 -0.41; Se 1.91 -2.15 1.79; As 2.80 -2.02 -0.49"}, "cell 2": {"from_its_crystal_eV": -1.27, "film's_bonds_changed": {"broken": {"As–Se": 5}, "made": {"As–Se": 2, "As–As": 1}}, "neighbours_Å": "Se 2.38, Se 2.46, Se 2.50, Se 2.53", "guest's_Bader_charge_e": 0.78, "cell's_moment_μB": 0, "atoms_within_3.6_Å_of_the_guest_xyz": "Se -1.96 1.28 0.47; Se 1.69 0.55 -1.71; Se 0.13 -2.19 -1.21; Se 1.58 -0.02 1.98; As -2.32 -1.44 1.82; As -1.31 1.83 2.69; As 3.45 -0.67 0.54"}}}, "+2": {"mean_from_its_crystal_eV": {"r²SCAN": -0.2, "r²SCAN+rVV10": -0.27, "PBEsol": -0.33}, "mean_from_the_free_atom_eV": {"r²SCAN": -1.68, "r²SCAN+rVV10": -1.95, "PBEsol": -1.91, "HSE06": -1.46, "DD-PBE0": -1.34}, "r²SCAN_lowest_sites": {"cell 1": {"from_its_crystal_eV": -0.29, "charge_correction_in_that_eV": 0.49, "film's_bonds_changed": "none", "neighbours_Å": "Se 2.43, Se 2.48, Se 2.52, Se 2.60", "guest's_Bader_charge_e": 0.8, "cell's_moment_μB": 0, "atoms_within_3.6_Å_of_the_guest_xyz": "Se -1.72 -0.71 -1.56; Se -0.05 -0.05 2.48; Se 2.26 -0.84 -0.74; Se -0.21 2.53 -0.54; As 1.42 2.61 1.31; As 2.05 0.24 -2.90"}, "cell 2": {"from_its_crystal_eV": -0.11, "charge_correction_in_that_eV": 0.44, "film's_bonds_changed": {"broken": {"As–Se": 2}, "made": {"As–Se": 2}}, "neighbours_Å": "Se 2.39, Se 2.47, Se 2.50, Se 2.51", "guest's_Bader_charge_e": 0.8, "cell's_moment_μB": 0, "atoms_within_3.6_Å_of_the_guest_xyz": "Se 1.35 0.71 -1.84; Se -2.07 0.92 0.99; Se 1.33 0.46 2.07; Se -0.23 -2.21 -1.15; As -2.50 -1.41 1.89; As -0.76 1.21 3.14; As -0.91 -0.93 -3.31"}}}}, "charges_with_no_value": {"+1": "In r²SCAN a hole lies in the film, or in a new bond between its anions, in most or all of the cells."}, "doubts": ["Some of these results are doubtful; see the notes after them."], "notes_on_the_results": {"doubts": ["No lower charge than the stablest was tried.", "At charge 0 in cell 1, the guest binds to or undoes a flaw of the cell's own (As with 4 bonds, Se with 3 bonds), which may hold some of the charge, and may be rarer in a real film.", "At charge 0 in cell 2, the guest binds to or undoes a flaw of the cell's own (Se with 1 bonds, Se with 3 bonds), which may hold some of the charge, and may be rarer in a real film.", "At charge +2 in cell 1, the guest binds to or undoes a flaw of the cell's own (As with 4 bonds), which may hold some of the charge, and may be rarer in a real film.", "At charge +2 in cell 2, the guest binds to or undoes a flaw of the cell's own (Se with 1 bonds, Se with 3 bonds), which may hold some of the charge, and may be rarer in a real film."]}, "run_times": ["the guest's starting places, by geometry alone, 2 runs: 9 to 15 s each on 4 vCPUs (AMD EPYC 9755).", "relaxations with a learned potential, and not DFT, 12 runs (106 atoms): 2 to 17 s each on one shared H100.", "relaxations at each charge, in r²SCAN at the searches' cutoff, in our DFT code, 2 runs (106 atoms): 71 to 72 s each on one H100.", "single points in r²SCAN, then r²SCAN+rVV10, then PBEsol, with the search for lower states, in our DFT code, 6 runs (105 to 106 atoms): 141 to 827 s each on 8 vCPUs (AMD EPYC, AMD EPYC 9755).", "single points in HSE06, then DD-PBE0, with the search for lower states, in our DFT code, 2 runs (105 atoms): 23 to 62 s each on one H200.", "single points in HSE06, then DD-PBE0, with the search for lower states, in our DFT code, 4 runs (106 atoms): 22 to 56 s each on one H100.", "relaxations of the film with the guest taken out, in r²SCAN at the searches' cutoff, in our DFT code, 2 runs (105 atoms): 396 to 690 s each on 4 vCPUs (AMD EPYC 9755).", "relaxations at each charge, in r²SCAN at the searches' cutoff, in our DFT code (106 atoms): 154 s on 4 vCPUs (AMD EPYC 9755).", "single points in r²SCAN, with the search for lower states, in our DFT code (105 atoms): 206 s on 8 vCPUs (AMD EPYC 9755).", "the free atom in r²SCAN, in our DFT code (1 atoms): 19 s on 8 vCPUs (AMD EPYC).", "the free atom in r²SCAN+rVV10, in our DFT code (1 atoms): 18 s on 8 vCPUs (AMD EPYC).", "the free atom in PBEsol, in our DFT code (1 atoms): 8 s on 8 vCPUs (AMD EPYC).", "the free atom in HSE06, in our DFT code (1 atoms): 29 s on 8 vCPUs (AMD EPYC).", "the free atom in DD-PBE0, in our DFT code (1 atoms): 50 s on 8 vCPUs (AMD EPYC 9755).", "the guest's own crystal, relaxed in r²SCAN, in our DFT code (2 atoms): 11 s on 8 vCPUs (AMD EPYC).", "the guest's own crystal, relaxed in r²SCAN+rVV10, in our DFT code (2 atoms): 12 s on 8 vCPUs (AMD EPYC).", "the guest's own crystal, relaxed in PBEsol, in our DFT code (2 atoms): 8 s on 8 vCPUs (AMD EPYC)."]}